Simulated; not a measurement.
{"fragment": "CH3NC(CH3)NC", "formula": "C4H6N2", "face": "Ir(111)", "about": "Part of a network of reactions for the thermal atomic layer deposition of Ir on itself. The slab was cut from the crystal at rev-vdW-DF2's lattice (a = 3.859 Å), and is 11.1 Å thick, with its lowest 67% of atoms held. In rev-vdW-DF2's tests of this slab with Cl, CO and an adatom, a finer k-mesh than the energies' moved an energy of adsorption by up to 0.02 eV (1.0%), a wider cell (where the site was the same) by 0.05 eV (2.3%), and more held layers by 0.06 eV (2.9%), where the percentages are of those energies' mean size.", "method": "Plane-wave PAW DFT. rev-vdW-DF2 made the structures and vibrations, from starts that learned potentials proposed, and r²SCAN+rVV10, optB88-vdW and RPBE are single points on those structures. optB88-vdW is close kin to rev-vdW-DF2, so their agreement shows little, and RPBE has no dispersion, so it binds large fragments too weakly. A star marks what is adsorbed. Each fragment is alone in its cell on a clean face, where a film that grows is crowded and rough. Energies are electronic, with no zero-point energy unless they say so. The slab is Ir96, with its lowest 64 atoms held, in a cell of 1.03 nm² by 30 Å, with a dipole correction. Its k-mesh is 2×2 shifted for structures and 3×3 shifted for energies, which are extrapolated from a Gaussian smearing of 0.2 eV. Each energy had a search for lower electronic states. rev-vdW-DF2's also tested for a magnet, and the other methods have spin only where it found one. Free molecules and solids were relaxed in rev-vdW-DF2 too, in cells and meshes of their own, and each method has one cutoff for them and the slab. Atoms count as bonded within 1.22 times the sum of their covalent radii plus 0.1 Å, and hollows of different stacking aren't told apart. Wavenumbers are with the slab held still, so by the reduced mass the stretch of a bond to one of its atoms is too low, by up to about half where that atom is much the lighter.", "search": "The learned potential PET-MAD relaxed 112 starts, which were made by docking it at random sites. It then tried 96 changes to the lowest. Another learned potential relaxed 144 more starts. DFT relaxed 5 of the proposed structures.", "known_errors": ["Against 9 binding energies of H, O and small molecules on Ru, Rh and Ir, derived from measurements, the mean absolute error was 0.33 eV (29% of the mean size) in rev-vdW-DF2, 0.49 (43%) in r²SCAN+rVV10, 0.33 (29%) in optB88-vdW and 0.29 (25%) in RPBE. In rev-vdW-DF2, all of them were too strong. RPBE's error is mostly that of NH₃ and two alkanes, which it binds too weakly or not at all. In rev-vdW-DF2, 7 differences between them of over 0.2 eV (0.61 on average) were 25% off, and 100% had the right sign. So rev-vdW-DF2 missed our pass mark (0.2 eV and 25%, with differences under 50% off and 85% right in sign). Trends between faces are barely tested. No measured case had a halogen, a precursor or a large ligand, or was on Mo or a compound.", "A random 75 early fragments were searched again, about three times as hard and from another seed. In rev-vdW-DF2 that found a state over 0.1 eV lower (3% of a mean formation energy) in 6 of them, by at most 0.8 eV. The larger ones among them had had about 50 to 65 starts on PET-MAD, where later ones have 112."], "formation_energy_eV": {"reaction": "4 CH4(g) + 2 NH3(g) → CH3NC(CH3)NC* + 8 H2(g)", "rev-vdW-DF2": 3.84, "r²SCAN+rVV10": 4.29, "optB88-vdW": 3.82, "RPBE": 5.77, "range": "1.95 eV, 44% of their mean size (0.47 eV without RPBE)", "signs": "agree"}, "in_rev-vdW-DF2": {"bonded": "C to 3 Ir; N to 1 Ir", "bonds_to_the_slab_Å": {"C1–Ir(s)": [2.01, 2.01, 2.14], "N8–Ir(s)": [2.06]}, "own_bonds_Å": {"C1–N2": 1.32, "N2–C3": 1.33, "C3–C4": 1.5, "C3–N8": 1.34, "N8–C9": 1.45}, "bader_charge_e": -0.39, "bader_charges_e": {"C1": 0.2, "N2": -1.13, "C3": 1.02, "C4": 0.03, "N8": -1.03, "C9": 0.33}, "work_function_eV": {"clean": 5.75, "with_it": 4.64}, "d_band_centre_of_the_bonded_atoms_when_clean_eV": -2.13, "largest_move_of_a_slab_atom_Å": 0.33, "wavenumbers_cm-1": "49 89 126 184 219 242 247 295 299 374 430 487 588 589 693 827 980 1015 1062 1105 1115 1312 1344 1358 1388 1395 1398 1440 1441 1454 2826 2855 2956 3010 3023 3068", "poses_and_their_eV_above_it_on_the_structures_mesh": [["C to 3 Ir; N to 1 Ir", 0.0], ["C to 3 Ir; N to 1 Ir", 0.03], ["C to 3 Ir; N to 1 Ir", 0.05], ["C to 3 Ir; N to 1 Ir (×2)", 0.26]], "structure_Å": "C1 0.00 0.00 1.33; N2 -0.01 0.00 2.65; C3 1.05 -0.61 3.18; C4 1.15 -0.68 4.67; H5 2.07 -0.19 5.03; H6 1.17 -1.72 5.03; H7 0.28 -0.17 5.10; N8 1.96 -1.14 2.34; C9 3.12 -1.82 2.87; H10 3.16 -2.86 2.49; H11 3.13 -1.85 3.97; H12 4.05 -1.32 2.52; Ir(s) -1.25 -0.92 0.05; Ir(s) 1.63 -0.94 0.32; Ir(s) 0.17 1.54 0.05"}, "run_times": ["a search for a fragment's poses with the learned potential PET-MAD (108 atoms): 635 s on 16 vCPUs (AMD EPYC).", "relaxations with a learned potential, and not DFT (108 atoms): 24 s on one shared H100.", "rev-vdW-DF2 relaxation of a slab, 6 runs (96 to 108 atoms): 58 to 1,615 s each on 16 vCPUs (AMD EPYC, Intel Xeon).", "rev-vdW-DF2 single point on a slab, with a search for lower electronic states, 3 runs (96 to 108 atoms): 37 to 521 s each on 16 vCPUs (AMD EPYC).", "r²SCAN+rVV10 single point on a slab, with a search for lower electronic states, 2 runs (96 to 108 atoms): 266 to 276 s each on 16 vCPUs (AMD EPYC).", "optB88-vdW single point on a slab, with a search for lower electronic states, 2 runs (96 to 108 atoms): 70 to 86 s each on 16 vCPUs (AMD EPYC).", "RPBE single point on a slab, with a search for lower electronic states, 2 runs (96 to 108 atoms): 52 to 192 s each on 16 vCPUs (AMD EPYC, Intel Xeon).", "rev-vdW-DF2 force constants of an adsorbate by finite differences in the DFT code, 2 runs (108 atoms): 936 to 951 s each on 16 vCPUs (AMD EPYC)."]}